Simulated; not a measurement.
{"formula": "RuB", "space_group": "P-6m2", "property": "surface energy and work function", "of": {"face": "(0 0 0 1)", "terminations": ["Ru, with B at 1.42 Å beneath it as cut", "B, with Ru at 1.42 Å beneath it as cut"]}, "method": {"name": "r²SCAN on a slab", "program": "dft", "known_error": "In our r²SCAN tests, work functions were 0.2 eV too low on average and up to 0.7 (37 faces of 16 crystals), and five elements' mean surface energies within 21% of measurement; compounds' are untested."}, "notes": ["The surface stress is rough: in our test on one face of a metal, it went from 0.8 to 1.9 N/m with the mesh and the thickness.", "The cut breaks 42.4 Ru–B (2.18 Å) and 14.1 Ru–Ru (2.84 Å) bonds per nm², for the two new faces together.", "The slab's two sides differ, so its energy and stress are their means, and any pair of numbers is in the order of the terminations.", "The slab is bare and stoichiometric. A learned potential (PET-OMat) chose its cut and starting positions, from which r²SCAN relaxed it, with its middle held. A reconstruction may have been missed, and no other thickness was tried."], "caution": "Some of these results are doubtful; see the notes after them.", "values": {"mean_surface_energy_J_per_m2": 4.09, "work_function_eV": [4.2, 4.11], "mean_tensile_surface_stress_averaged_over_directions_N_per_m": -0.5, "outer_atoms_move_out_from_slab_middle_A": [{"Ru": -0.08}, {"B": -0.23}]}, "structure": {"cell": {"a": 2.857, "c": 2.845}, "sites": [["Ru", "1a", 0, 0, 0], ["B", "1d", "1/3", "2/3", 0.5]], "relaxed_in": "r²SCAN", "starting_structure": "a calculated one from the Materials Cloud three-dimensional crystals database, as copied in the data set Massive Atomic Diversity", "slab": {"atoms": 12, "thickness_A": 17.1, "surface_cell": {"a": 2.86, "b": 2.86, "gamma": 120.0}}}, "ground_state": {"method": "r²SCAN", "program": "dft", "energy_above_hull_meV_per_atom": 0, "magnetic_order": "none"}, "notes_on_the_results": {"notes": ["The final run, on a finer mesh than the relaxation's, leaves forces of up to 0.08 eV/Å, so the moves are rough.", "Another cut of this face gives 3.94 J/m²."]}, "run_times": {"this_property": ["The learned potential PET-OMat, screening and relaxations of candidate slabs, 4 runs (at most 112 atoms): from 18 s (1 face) to 1.8 min (12 faces) on 16 vCPUs (AMD EPYC), summing to 3.0 min.", "r²SCAN relaxation in a fixed cell, 5 runs (cell with vacuum): from 18 s (12 atoms, 169 k-points, 4 steps) to 3.5 min (32 atoms, 63 k-points, 7 steps) on 16 vCPUs, summing to 8.0 min.", "r²SCAN single point, 7 runs: from 5 s (2 atoms, 8,303 k-points) to 95 s (4 atoms, 4,900 k-points) on 4 vCPUs (AMD EPYC), summing to 5.2 min.", "r²SCAN single point, 3 runs (cell with vacuum): from 28 s (24 atoms, 209 k-points) to 1.8 min (32 atoms, 140 k-points) on 16 vCPUs, summing to 4.0 min.", "Together these used 4.4 vCPU-hours.", "These runs were for 5 cuts of its faces together."]}}